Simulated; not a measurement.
{"formula": "In2O3", "space_group": "Ia-3", "property": "a dopant's or impurity's charge states, levels and formation energy", "of": {"defect": "P on In's site", "site": ["In", "24d", 0.2839, 0, 0.25]}, "series": ["Guests on In's site in In2O3 (Ia-3)", "P on In's site in different crystals"], "results": {"r²SCAN": {"method": {"name": "r²SCAN supercell at one k-point, searched from several starting structures in PBEsol, corrected for its size, and set against HSE06's band edges, with the energies of the states that are stable or nearly so from a larger supercell of 160 atoms", "program": "VASP 6.6.1 for the supercells and the alignment of the band edges, and our DFT code for the host's permittivities, gap in HSE06 and competing phases, with our own scripts for the search, the relaxations and the size correction", "known_error": "As it's run here, against 16 measured levels of s and p elements on a site (12 in Si or Ge), this method was 0.09 eV off on average, or 7% of the gap (34% at worst), where guessing mid-gap is 31% off. That passed our mark. It gave no value for 2 more. The tests of the method as it's run here weren't blind: the calculation, and our rules for which values count, were refined after results on those cases had been seen, though nothing was fitted to them. Formation energies were checked only for 8 interstitial 3d metals in Si, and were 0.43 eV (16%) from measured ones on average, and mostly too low.", "formation_energies": "They are VASP's, all raised by 0.06 eV, which is our DFT code's difference from it on single points at a charge of +2, each with its own elements. That is because VASP's PAW files here are lighter."}, "values": {"host_band_gap_in_HSE06_eV": 2.6, "stable_charges": [2, 1, 0], "further_charges_may_be_stable": true, "transition_levels": [{"charges": "+2/+1", "rests_on": "a hydrogen-like model with r²SCAN's band mass", "above_valence_band_eV": 2.5, "below_conduction_band_eV": 0.1, "kind": "shallow donor"}, {"charges": "+1/0", "rests_on": "a hydrogen-like model with r²SCAN's band mass", "above_valence_band_eV": 2.58, "below_conduction_band_eV": 0.03, "kind": "shallow donor"}], "formation_energy_with_fermi_level_at_valence_band_top_eV": {"+2": -3.56, "+1": -1.06, "0": 1.52}, "formation_energy_with_fermi_level_in_mid_gap_eV": -0.96, "growth_for_these_energies": {"favours_the_defect": "most", "chemical_potentials_from_elements_at_0_K_eV": {"P": -1.35, "In": -0.02}, "in_equilibrium_with": ["solid InO from Alexandria", "solid In₂O(PO₄) from the Materials Project"]}}, "bader_charges": {"method": "Bader's partition of r²SCAN's density in our DFT code, on VASP's structures and spins, in units of e. They are usually much smaller than formal charges.", "by_the_cell's_charge": {"+2": {"guest": 3.84, "atom_that_it_replaces": 1.95, "nearest_neighbours": [{"element": "O", "count": 4, "mean_charge": -1.52, "in_the_perfect_crystal": -1.3}]}}}, "second_code": {"method": "Our DFT code repeated the stable states in r²SCAN as single points on VASP's structures and spins, with its own PAW files and its own energies of the elements. It then searched each for a lower electronic state, with the spin free and the atoms held. The structures, the band edges, any change in a larger supercell and any hydrogen-like estimate are taken from the first calculation, so those aren't checked.", "formation_energy_from_the_elements_in_mid_gap": {"VASP_eV": -2.35, "dft_eV": -2.29, "difference_as_percent": 2.6}, "search_by_charge": {"+2": "It found no state more than 0.05 eV lower."}}}, "HSE06": {"method": {"name": "HSE06 supercell at one k-point, with the atoms relaxed from where r²SCAN left them after a search in PBEsol, and corrected for its size, with r²SCAN's changes of energy in a larger supercell of 160 atoms", "program": "Our DFT code, after the semilocal runs in VASP 6.6.1, with our own scripts for the search, the relaxations and the size correction", "known_error": "As it's run here, against 18 measured levels of s and p elements on a site (13 in Si or Ge), this method was 0.08 eV off on average, or 9% of the gap (36% at worst), and mostly too high, where guessing mid-gap is 32% off. That passed our mark. The tests of the method as it's run here weren't blind: the calculation, and our rules for which values count, were refined after results on those cases had been seen, though nothing was fitted to them."}, "values": {"host_band_gap_eV": 2.61, "stable_charges": [2, 1, 0], "further_charges_may_be_stable": true, "transition_levels": [{"charges": "+2/+1", "rests_on": "a hydrogen-like model with r²SCAN's band mass", "above_valence_band_eV": 2.51, "below_conduction_band_eV": 0.1, "kind": "shallow donor"}, {"charges": "+1/0", "rests_on": "a hydrogen-like model with r²SCAN's band mass", "above_valence_band_eV": 2.58, "below_conduction_band_eV": 0.03, "kind": "shallow donor"}]}}, "DD-RSH-CAM": {"method": {"name": "DD-RSH-CAM supercell at one k-point, with the atoms relaxed from where r²SCAN left them after a search in PBEsol, and corrected for its size, with r²SCAN's changes of energy in a larger supercell of 160 atoms", "program": "Our DFT code, after the semilocal runs in VASP 6.6.1, with our own scripts for the search, the relaxations and the size correction", "known_error": "As it's run here, against 16 measured levels of s and p elements on a site (13 in Si or Ge), this method was 0.10 eV off on average, or 10% of the gap (42% at worst), and mostly too high, where guessing mid-gap is 31% off. That passed our mark. It gave no value for 2 more. The tests of the method as it's run here weren't blind: the calculation, and our rules for which values count, were refined after results on those cases had been seen, though nothing was fitted to them."}, "values": {"host_band_gap_eV": 3.68, "stable_charges": [2, 1, 0], "further_charges_may_be_stable": true, "transition_levels": [{"charges": "+2/+1", "rests_on": "a hydrogen-like model with r²SCAN's band mass", "above_valence_band_eV": 3.58, "below_conduction_band_eV": 0.1, "kind": "shallow donor"}, {"charges": "+1/0", "rests_on": "a hydrogen-like model with r²SCAN's band mass", "above_valence_band_eV": 3.65, "below_conduction_band_eV": 0.03, "kind": "shallow donor"}]}}}, "agreement": "The functionals r²SCAN, HSE06 and DD-RSH-CAM agree that this defect can turn positive (a donor level), and that it is stable at a charge of +2, +1 and 0. A level counts here however deep it is, and needn't dope the crystal. Further charges may be stable in each. Of the levels that can be compared, (+2/+1) differs most: r²SCAN, HSE06 and DD-RSH-CAM make it shallow by the same hydrogen-like model, and differ by 1% of the gap. These results aren't independent: the hybrids start from r²SCAN's structures and spins, or from each other's, and try no other charge, and r²SCAN takes HSE06's band edges.", "formation_energy_from_the_elements_in_mid_gap": {"about": "The guest comes from its element at 0 K, and any atom that it replaces returns to its own, so no compound limits their chemical potentials. The Fermi level is in the middle of HSE06's gap, and each method has its own lowest charge there. The elements have r²SCAN's structures and magnetic orders in each method, but for weak moments and moves worth under 0.05 eV, and any change that r²SCAN found in a larger supercell is added in each. Unless it's noted otherwise, the r²SCAN and rev-vdW-DF2 values are VASP's, shifted by our DFT code's difference from it on single points in r²SCAN. The HSE06 value comes from the same code and supercells as its levels, with no dispersion forces. The rev-vdW-DF2 value comes from single points in VASP on r²SCAN's structures and spins, at each charge within 0.5 eV of the lowest in r²SCAN. HSE06's and rev-vdW-DF2's formation energies haven't been checked against measurements.", "r²SCAN": {"program": "VASP, shifted towards our DFT code", "charge": 2, "energy_eV": -2.29}, "HSE06": {"program": "our DFT code", "charge": 2, "energy_eV": -2.82, "by_charge_with_fermi_level_at_valence_band_top_eV": {"+2": -5.43}}, "rev-vdW-DF2": {"program": "VASP, shifted towards our DFT code", "charge": 2, "energy_eV": -2.41}, "agreement": {"on_the_sign": "they agree", "spread_eV": 0.53, "spread_as_percent_of_the_mean_size": 21}}, "explaining_quantities": {"about": "These are for the first supercell, and the charges that came out stable, except those whose energy is only an estimate. Each functional relaxes from the last one's structure, and stops once it's predicted to gain under 8 meV more (16 in r²SCAN, after its first step), so distances may be a few hundredths of an Å off its own minimum, or still the last one's. One k-point can split bonds that should be equal, by as much as 6% for a soft centre in a narrow gap, and so a splitting of that size doesn't show a real distortion. A guest's move off its site may be false too. Orbitals are Kohn–Sham ones at the supercell's one k-point, which misses the band edges, and count from that functional's own valence-band top with no correction for the cell's charge, so they aren't transition levels. The nearest atoms needn't all be bonded.", "host_band_edges_on_r²SCAN's_structure_with_the_mean_potentials_aligned": {"r²SCAN": {"valence_band_top_eV": 0.0, "conduction_band_bottom_eV": 1.66}, "HSE06": {"valence_band_top_eV": -0.75, "conduction_band_bottom_eV": 1.85}}, "host_static_permittivity_in_r²SCAN_principal_values": [10.5, 10.5, 10.5], "r²SCAN": {"moments_and_shares": "within VASP's atomic spheres", "nearest_atoms_of_the_replaced_atom_Å": {"O": [2.14, 2.14, 2.21, 2.21, 2.23, 2.23]}, "by_charge": {"+2": {"nearest_atoms_Å": {"O": [1.56, 1.56, 1.58, 1.58, 2.78, 2.79]}, "guest_off_its_site_Å": 0.44, "largest_move_of_a_host_atom_Å": 0.84, "the_cell's_moment_μB": 0, "highest_filled_orbital": {"eV": 0.16, "percent_on_the_guest": 0}, "lowest_empty_orbital": {"eV": 2.37, "percent_on_the_guest": 1}}}}, "HSE06": {"moments_and_shares": "Hirshfeld's and Voronoi's, in our DFT code", "nearest_atoms_of_the_replaced_atom_Å": {"O": [2.14, 2.14, 2.2, 2.21, 2.22, 2.23]}, "by_charge": {"+2": {"nearest_atoms_Å": {"O": [1.55, 1.55, 1.58, 1.58, 2.85, 2.85]}, "guest_off_its_site_Å": 0.46, "largest_move_of_a_host_atom_Å": 0.86, "the_cell's_moment_μB": 0, "highest_filled_orbital": {"eV": 0.09, "percent_on_the_guest": 0}, "lowest_empty_orbital": {"eV": 3.35, "percent_on_the_guest": 0}}}}, "DD-RSH-CAM": {"moments_and_shares": "Hirshfeld's and Voronoi's, in our DFT code", "nearest_atoms_of_the_replaced_atom_Å": {"O": [2.14, 2.14, 2.21, 2.21, 2.22, 2.22]}, "by_charge": {"+2": {"nearest_atoms_Å": {"O": [1.54, 1.53, 1.57, 1.57, 2.87, 2.87]}, "guest_off_its_site_Å": 0.46, "largest_move_of_a_host_atom_Å": 0.88, "the_cell's_moment_μB": 0, "highest_filled_orbital": {"eV": 0.05, "percent_on_the_guest": 0}, "lowest_empty_orbital": {"eV": 4.46, "percent_on_the_guest": 0}}}}}, "structure": {"host": {"relaxed_in": "r²SCAN", "relaxed_by": "our DFT code", "cell": {"a": 10.157}, "sites": [["In", "8a", 0, 0, 0], ["In", "24d", 0.2839, 0, 0.25], ["O", "48e", 0.0954, 0.1401, 0.6322]], "starting_structure": "a measured one from the Crystallography Open Database"}, "defect_in_r²SCAN": {"supercell_vectors_Å": [[0.0, 0.0, -10.157], [0.0, 10.157, 0.0], [10.157, 0.0, 0.0]], "the_16_nearest_atoms_from_the_guest_by_charge_Å": {"+2": [["O", 0.76, -0.93, 0.99], ["O", 0.75, 0.94, -0.99], ["O", -0.98, -0.86, -0.9], ["O", -0.98, 0.86, 0.9], ["O", 1.77, 1.63, 1.4], ["O", 1.78, -1.63, -1.41], ["In", 0.15, 2.25, 2.58], ["In", 0.15, -2.25, -2.58], ["In", -2.47, -0.02, 2.57], ["In", -2.47, 0.01, -2.57], ["In", -2.49, 2.59, 0.3], ["In", -2.49, -2.59, -0.3], ["In", 2.66, 2.53, -0.22], ["In", 2.65, -2.53, 0.22], ["In", 2.68, 0.13, 2.51], ["In", 2.69, -0.13, -2.52]]}}}, "notes": {"on all the methods": ["Charges from +2 to 0 were calculated, in a supercell of 80 atoms whose images lie 10.2 Å apart. There, at one mean-value k-point, away from Γ, VASP relaxed 35 defect structures with PBEsol, and then, with r²SCAN, the best at each charge that the defect held. A relaxation stops, often at its first step in the second functional, once it is predicted to gain under 4 meV more in the first or 8 meV in the second (16 after its first step), and that gain is counted. One that runs out of steps may have up to 50 meV left. The size correction (after Kumagai and Oba) uses a static permittivity of 10.5. Of the structures in PBEsol, 12 began from random distortions on the reported site, at a charge of +2. Where PBEsol left other forms near the best there, the lowest few were relaxed in r²SCAN too. That stage found no clearly lower state that is counted. Each of two sites of In had its own search through the charges. The numbers here are for the site In2, on which the defect costs least in r²SCAN, to within 0.05 eV, at a charge of +2.", "No run was made at a negative charge, since the search stops where PBEsol shows no level of the defect's own for more electrons, so such a state isn't ruled out.", "The levels on the other site are only for information, and are from r²SCAN's energies in the first supercell, counted from HSE06's valence-band top. On In1 it costs 1.05 eV more in mid-gap, and has (+2/+1) shallow, about 0.1 eV from the conduction-band bottom by a hydrogen-like model; (+1/0) shallow, about 0.026 eV from the conduction-band bottom by a hydrogen-like model.", "Only the nearest neighbours are listed, so longer bonds may be left out.", "An element's sites are numbered in the order in which the structure lists them.", "Every value leaves out spin–orbit coupling, which in r²SCAN hardly changes the host's gap.", "The host was relaxed with its symmetry kept. On a coarser k-mesh that both codes took, VASP's gap with the supercell's PAW files differs from our DFT code's in HSE06 by +0.003 eV (+0.1%), and in DD-RSH-CAM by −0.003 eV (−0.1%).", "DD-RSH-CAM's share of exact exchange comes from the electronic permittivity in r²SCAN, and wasn't made self-consistent. Fitted to the screening in the random-phase approximation on r²SCAN's bands, its inverse range is 1.40 Å⁻¹.", "The search can still miss a lower structure. In 91 settled defects of a random sample, twelve further random starting structures at each charge that they held lowered the least energy at some Fermi level by over 0.1 eV in 11, in r²SCAN's first supercell. The median of those falls was 0.4 eV (17% of the gap), and the largest 1.9 eV. Counting unstable charges too, 27 of 424 states fell by over 0.1 eV. This record's values include no such further random structures.", "To scale any error here, 0.1 eV is 3.8% of this crystal's gap in HSE06. The tests and other runs of ours that the methods' notes cite mostly used earlier builds of the programs."], "on r²SCAN": ["Aligned by the mean electrostatic potential, HSE06's valence-band top lies 0.75 eV below r²SCAN's, and its conduction-band bottom 0.19 eV above r²SCAN's, whose gap is 1.66 eV with the supercell's settings. Unless it is said below, a deep level stays put while those edges move, so its depth changes by that edge's shift.", "With r²SCAN, VASP also relaxed the states that are stable or nearly so in a larger supercell, of 160 atoms whose images lie 14.4 Å apart, and corrected them likewise. That changed their energies by −0.12 eV at +2. The results include those changes, while the structures are the first cell's. Any other charge takes the change of the nearest one that was repeated. Counting from the valence-band top, the first cell alone gave (+2/+1) shallow, about 0.1 eV from the conduction-band bottom by a hydrogen-like model; (+1/0) shallow, about 0.026 eV from the conduction-band bottom by a hydrogen-like model. A still larger cell might move the formation energy by up to as much again, either way.", "The level (+2/+1) is shallow: no deeper state of its electron was found by a search that began in PBEsol, and a hydrogen-like model with a calculated band mass of 0.21 free-electron masses binds it by roughly 0.1 eV. The level (+1/0) is shallow: no deeper state of its electron was found by a search that began in PBEsol, and a hydrogen-like model with a calculated band mass of 0.21 free-electron masses binds it by roughly 0.026 eV.", "At a charge of +2, it has 4 O at 1.56 to 1.58 Å, where In had 6 O at 2.14 to 2.23 Å (of which 2 O are now 2.79 Å away), and lies 0.4 Å off the site, and 2 O atoms have moved 0.8 Å towards the defect's site.", "O₂ is taken as no richer than at 1000 K and 1 bar, and all else is at 0 K. With the Fermi level less than 1.78 eV above the valence-band top its energy is below zero, so it would form until it had pushed the Fermi level back.", "HSE06 often makes so wide a gap too narrow, by a few tenths of an eV or, in the widest, by over 2 eV, so levels may lie further from one edge or both than is given, and one just inside the true gap may be missed. The edges' error also passes into the formation energies of charged states, and of those with a shallow or localised carrier.", "The chemical potentials rest on energies at 0 K in r²SCAN, by our DFT code, of the elements, the host and any competing phases, each relaxed within its symmetry and searched for lower magnetic states in small cells. Those phases were picked from lists of known and predicted crystals by earlier calculations and learned potentials' estimates, so one may have been missed. Unmeasured cells that seem to be only the host with a little of the guest weren't counted.", "The potentials depend on a compound of which our lists have no measured structure. If it isn't really so stable, the defect would usually cost less."], "on HSE06": ["Our DFT code then relaxed the perfect cell and two of the defect's structures in HSE06, on the same lattice. The perfect cell's atoms hardly moved. The valence-band top and the gap of 2.61 eV are HSE06's by our DFT code for the crystal's own cell, whose atoms were relaxed likewise, but on a k-mesh and with its symmetry kept. That hardly changed the gap.", "At each structure's end our DFT code searched for a lower electronic state, with the net spin free. The atoms were held in that search, so it can miss a state that is lower only once they have moved. For the states that count it found none more than 0.03 eV lower.", "With r²SCAN, VASP also relaxed the states that are stable or nearly so in a larger supercell, of 160 atoms whose images lie 14.4 Å apart, and corrected them likewise. That changed their energies by −0.12 eV at +2. HSE06 wasn't run in that cell, and its energies at those charges are given the same changes. Any other charge takes the change of the nearest one that was repeated.", "As the Fermi level rises through the gap, the defect's charge goes from +2 to +1, then 0. (+2/+1) is shallow: no deeper state of its electron was found, and a hydrogen-like model with a calculated band mass of 0.21 free-electron masses binds it by roughly 0.1 eV. (+1/0) is shallow: no deeper state of its electron was found, and a hydrogen-like model with a calculated band mass of 0.21 free-electron masses binds it by roughly 0.026 eV. No negative state was found to be stable in the gap.", "Counting from the valence-band top, the study from r²SCAN's energies, in the same gap, has (+2/+1) shallow, about 0.1 eV from the conduction-band bottom by a hydrogen-like model; (+1/0) shallow, about 0.026 eV from the conduction-band bottom by a hydrogen-like model.", "At a charge of +2, it has 4 O at 1.55 to 1.58 Å, where In had 6 O at 2.14 to 2.23 Å (of which 2 O are now 2.85 Å away), and lies 0.5 Å off the site, and 2 O atoms have moved 0.9 Å towards the defect's site.", "In HSE06 some of the charge is in a band at a charge of +1, so that state is left out.", "The defect's own relaxation in HSE06 gained 0.03 eV at +2.", "These further numbers aren't settled. A state at a charge of +1 isn't counted, since some of the charge is in a band. If it is counted, then by HSE06's own states, at +2 and +1, (+2/+1) lies 0.26 eV inside the conduction band. The energy of so spread an electron depends on the cell. At its one k-point, the perfect crystal's lowest empty level lies 0.93 eV above the conduction-band bottom, and the electron gains up to 0.12 eV by exchange with itself.", "A shallow level's depth isn't the hybrid's own, since the model takes the mass and permittivity that the study in r²SCAN used. HSE06 often makes so wide a gap too narrow, by a few tenths of an eV or, in the widest, by over 2 eV, so levels may lie further from one edge or both than is given, and one just inside the true gap may be missed."], "on DD-RSH-CAM": ["Our DFT code then relaxed the perfect cell and two of the defect's structures in DD-RSH-CAM, on the same lattice. The perfect cell's atoms moved by up to 0.01 Å, which gained 0.03 eV, and the defect's structures were given the same moves beforehand. The valence-band top and the gap of 3.68 eV are DD-RSH-CAM's by our DFT code for the crystal's own cell, whose atoms were relaxed likewise, but on a k-mesh and with its symmetry kept. That hardly changed the gap. DD-RSH-CAM's share of exact exchange falls from 100% at short range to 23% at long range, which is the inverse of the crystal's electronic permittivity, and is half way between at 0.3 Å.", "At each structure's end our DFT code searched for a lower electronic state, with the net spin free. The atoms were held in that search, so it can miss a state that is lower only once they have moved. For the states that count it found none more than 0.03 eV lower.", "With r²SCAN, VASP also relaxed the states that are stable or nearly so in a larger supercell, of 160 atoms whose images lie 14.4 Å apart, and corrected them likewise. That changed their energies by −0.12 eV at +2. DD-RSH-CAM wasn't run in that cell, and its energies at those charges are given the same changes. Any other charge takes the change of the nearest one that was repeated.", "As the Fermi level rises through the gap, the defect's charge goes from +2 to +1, then 0. (+2/+1) is shallow: no deeper state of its electron was found, and a hydrogen-like model with a calculated band mass of 0.21 free-electron masses binds it by roughly 0.1 eV. (+1/0) is shallow: no deeper state of its electron was found, and a hydrogen-like model with a calculated band mass of 0.21 free-electron masses binds it by roughly 0.026 eV. No negative state was found to be stable in the gap.", "Counting from the valence-band top, the study from r²SCAN's energies, in HSE06's gap of 2.6 eV, has (+2/+1) shallow, about 0.1 eV from the conduction-band bottom by a hydrogen-like model; (+1/0) shallow, about 0.026 eV from the conduction-band bottom by a hydrogen-like model.", "At a charge of +2, it has 4 O at 1.53 to 1.57 Å, where In had 6 O at 2.14 to 2.22 Å (of which 2 O are now 2.87 Å away), and lies 0.5 Å off the site, and 2 O atoms have moved 0.9 Å towards the defect's site.", "In DD-RSH-CAM some of the charge is in a band at a charge of +1, so that state is left out.", "The defect's own relaxation in DD-RSH-CAM gained 0.12 eV at +2.", "These further numbers aren't settled. A state at a charge of +1 isn't counted, since some of the charge is in a band. If it is counted, then by DD-RSH-CAM's own states, at +2 and +1, (+2/+1) lies 0.00 eV inside the conduction band. The energy of so spread an electron depends on the cell. At its one k-point, the perfect crystal's lowest empty level lies 0.96 eV above the conduction-band bottom, and the electron gains up to 0.41 eV by exchange with itself.", "A shallow level's depth isn't the hybrid's own, since the model takes the mass and permittivity that the study in r²SCAN used. In our tests on oxides of Zn, Cd or main-group metals, DD-RSH-CAM's gap was usually wider than the measured one, in nine of them by 0.7 eV on average. So this gap may be too wide, and levels may lie nearer one edge or both than is given."]}, "run_times": ["HSE06 single point, with a search for lower states, in our DFT code (80 atoms): 14 s on one H100.", "HSE06 relaxation, with a search for lower states, in our DFT code (80 atoms): 13 s on one H200.", "HSE06 band edges of the host in our DFT code (40 atoms): 54 s on 16 vCPUs (AMD EPYC).", "HSE06 relaxation of the host's own cell in our DFT code (40 atoms): 105 s on 8 vCPUs (AMD EPYC).", "HSE06 band edges of the host in our DFT code (40 atoms): 225 s on 8 vCPUs (Intel Xeon).", "HSE06 relaxation, with a search for lower states, in our DFT code, 2 runs (80 atoms): 350 to 721 s each on 8 vCPUs (AMD EPYC).", "DD-RSH-CAM single point, with a search for lower states, in our DFT code (80 atoms): 454 s on 8 vCPUs (AMD EPYC).", "DD-RSH-CAM relaxation, with a search for lower states, in our DFT code, 3 runs (80 atoms): 398 to 1,060 s each on 8 vCPUs (AMD EPYC).", "DD-RSH-CAM band edges of the host in our DFT code (40 atoms): 102 s on 16 vCPUs (AMD EPYC).", "DD-RSH-CAM relaxation of the host's own cell in our DFT code (40 atoms): 226 s on 8 vCPUs (Intel Xeon).", "DD-RSH-CAM band edges of the host in our DFT code (40 atoms): 318 s on 8 vCPUs (AMD EPYC).", "HSE06 single point of a reference in our DFT code, 2 runs (1 to 4 atoms): 20 to 26 s each on 8 vCPUs (AMD EPYC).", "r²SCAN single point, with a search for lower states, in our DFT code, 2 runs (80 atoms): 42 to 57 s each on 8 vCPUs (AMD EPYC).", "r²SCAN single point of a reference in our DFT code, 2 runs (1 to 4 atoms): 3 to 4 s each on 8 vCPUs (AMD EPYC)."]}